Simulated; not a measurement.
{"series": "Reductive elimination of H–OSiMe3 from MH3(OSiMe3), in the gas", "what_changes": "the central atom, M", "about": "These values are gathered from the members' own records, and the series may have further members that aren't given here. A pair of members is compared in the methods that have both. The methods disagree on it if two put it in opposite orders, each by more than any stated margin, and it's otherwise too close to tell if one is within that margin. Signs are counted likewise. A percentage is null where the mean size is within the margin. Agreement between methods doesn't show that they're right.", "quantities": [{"quantity": "the reaction's enthalpy at 298 K, in kJ/mol", "methods_and_checks": ["Single points, in Gaussian bases, on PBE0-D3(BJ) structures, with shared vibrational and spin–orbit terms. CCSD(T) is in a triple-zeta basis, with MP2's correction to quadruple zeta. A member may never have been made. The check that follows covers only the members that are marked as within it. On 16 measured enthalpies of reductive elimination (of H2, CH4, SiH4 or a halogen, mostly from groups 13 and 14), ωB97M-V is off by a mean of 11 kJ/mol (3.7%), and passes the marks that were set beforehand."], "members": [{"member": "SiH3(OSiMe3)", "ωB97M-V": 326.2, "PBE0-D3(BJ)": 335.1, "r²SCAN-D4": 348.4, "ωB97M(2)": 331.3, "CCSD(T)": 331.1}, {"member": "GeH3(OSiMe3)", "ωB97M-V": 174.3, "PBE0-D3(BJ)": 184.6, "r²SCAN-D4": 196.2, "ωB97M(2)": 187.5, "CCSD(T)": 182.3}, {"member": "SnH3(OSiMe3)", "ωB97M-V": 108.9, "PBE0-D3(BJ)": 109.0, "r²SCAN-D4": 119.2, "ωB97M(2)": 114.6, "CCSD(T)": 107.2}], "agreement": {"margin": 4.0, "all methods": {"on_each_member's_sign": {"agree": 3, "disagree": 0}, "on_each_pair's_order": {"agree": 3, "disagree": 0}}, "PBE0-D3(BJ) against ωB97M-V": {"on_each_member's_sign": {"agree": 3, "disagree": 0}, "on_each_pair's_order": {"agree": 3, "disagree": 0}, "mean_difference": 6.43, "mean_absolute_difference_as_percent_of_the_mean_size": 3.2, "mean_absolute_difference_in_changes_between_members_as_percent_of_their_mean_size": 4.7}, "r²SCAN-D4 against ωB97M-V": {"on_each_member's_sign": {"agree": 3, "disagree": 0}, "on_each_pair's_order": {"agree": 3, "disagree": 0}, "mean_difference": 18.1, "mean_absolute_difference_as_percent_of_the_mean_size": 8.9, "mean_absolute_difference_in_changes_between_members_as_percent_of_their_mean_size": 5.5}, "ωB97M(2) against ωB97M-V": {"on_each_member's_sign": {"agree": 3, "disagree": 0}, "on_each_pair's_order": {"agree": 3, "disagree": 0}, "mean_difference": 8.0, "mean_absolute_difference_as_percent_of_the_mean_size": 3.9, "mean_absolute_difference_in_changes_between_members_as_percent_of_their_mean_size": 3.7}, "CCSD(T) against ωB97M-V": {"on_each_member's_sign": {"agree": 3, "disagree": 0}, "on_each_pair's_order": {"agree": 3, "disagree": 0}, "mean_difference": 3.73, "mean_absolute_difference_as_percent_of_the_mean_size": 2.4, "mean_absolute_difference_in_changes_between_members_as_percent_of_their_mean_size": 4.5}}}, {"quantity": "the saddle point's enthalpy over the separate reactants at 298 K, in kJ/mol", "methods_and_checks": ["Single points, in Gaussian bases, on PBE0-D3(BJ) structures, with shared vibrational and spin–orbit terms. CCSD(T) is in a triple-zeta basis, with MP2's correction to quadruple zeta. A member may never have been made. The check that follows covers only the members that are marked as within it. A check on 9 measured activation energies (of β-hydride elimination from alkyls of B, Al and Ga, and of the decay of SiH4, Si2H6 and GeH4) missed its marks, as only 5 gave a saddle in PBE0. With ωB97M-V added for such saddles, 9 of the same cases give one, and ωB97M-V is off by a mean of 10 kJ/mol (6.3%), and most on Si2H6, whose saddle lies under its products. Its changes between like molecules are 83% off, and too few are clear for a verdict."], "members": [{"member": "SiH3(OSiMe3)", "ωB97M-V": 330.8, "PBE0-D3(BJ)": 319.0, "r²SCAN-D4": 318.2, "ωB97M(2)": 336.5, "CCSD(T)": 337.6}, {"member": "GeH3(OSiMe3)", "ωB97M-V": 242.8, "PBE0-D3(BJ)": 233.1, "r²SCAN-D4": 225.9, "ωB97M(2)": 247.3, "CCSD(T)": 244.1}, {"member": "SnH3(OSiMe3)", "ωB97M-V": 210.1, "PBE0-D3(BJ)": 195.6, "r²SCAN-D4": 187.2, "ωB97M(2)": 209.8, "CCSD(T)": 204.2}], "agreement": {"margin": 4.0, "all methods": {"on_each_member's_sign": {"agree": 3, "disagree": 0}, "on_each_pair's_order": {"agree": 3, "disagree": 0}}, "PBE0-D3(BJ) against ωB97M-V": {"on_each_member's_sign": {"agree": 3, "disagree": 0}, "on_each_pair's_order": {"agree": 3, "disagree": 0}, "mean_difference": -12.0, "mean_absolute_difference_as_percent_of_the_mean_size": 4.6, "mean_absolute_difference_in_changes_between_members_as_percent_of_their_mean_size": 4.0}, "r²SCAN-D4 against ωB97M-V": {"on_each_member's_sign": {"agree": 3, "disagree": 0}, "on_each_pair's_order": {"agree": 3, "disagree": 0}, "mean_difference": -17.5, "mean_absolute_difference_as_percent_of_the_mean_size": 6.7, "mean_absolute_difference_in_changes_between_members_as_percent_of_their_mean_size": 8.5}, "ωB97M(2) against ωB97M-V": {"on_each_member's_sign": {"agree": 3, "disagree": 0}, "on_each_pair's_order": {"agree": 3, "disagree": 0}, "mean_difference": 3.3, "mean_absolute_difference_as_percent_of_the_mean_size": 1.3, "mean_absolute_difference_in_changes_between_members_as_percent_of_their_mean_size": 5.0}, "CCSD(T) against ωB97M-V": {"on_each_member's_sign": {"agree": 3, "disagree": 0}, "on_each_pair's_order": {"agree": 3, "disagree": 0}, "mean_difference": 0.733, "mean_absolute_difference_as_percent_of_the_mean_size": 1.8, "mean_absolute_difference_in_changes_between_members_as_percent_of_their_mean_size": 10.5}}}]}